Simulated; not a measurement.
{"formula": "HfZn5", "space_group": "Cmmm", "property": "Bader charges", "method": {"name": "r²SCAN, with Bader's analysis of the density", "program": "our DFT code", "known_error": "In our tests on over 100 crystals, our DFT code's and VASP's mean charges of an element differed by 0.01 e in the median, and by about 0.3 e at most, in perchlorates, where our DFT code's match a calculation with all the electrons."}, "notes": ["Sites are numbered by element in the order of the structure's list, and are given only where an element's atoms differ by 0.05 e or more.", "A Bader charge is not an oxidation state: in a salt it's usually smaller, and in an alloy it also counts how the atoms share the space.", "Our own script averages the atoms' charges, and gives any maximum of the density on a bond between two like atoms of a non-metal or metalloid to those atoms.", "Electrons between the atoms, as in an electride, count as an atom's unless the density has a maximum there.", "The values leave out spin–orbit coupling."], "caution": "The crystal's structure or ground state is in some doubt; see the notes after the results.", "values": {"mean_charges_e": {"Hf": 1.35, "Zn": -0.27}, "charges_of_unlike_sites_e": {"Zn1": -0.35, "Zn2": -0.25, "Zn3": -0.24}, "mean_basin_volumes_Å3": {"Hf": 15.0, "Zn": 15.4}}, "structure": {"cell": {"a": 3.991, "b": 11.304, "c": 4.085}, "sites": [["Hf", "2a", 0, 0, 0], ["Zn", "2c", 0.5, 0, 0.5], ["Zn", "4i", 0, 0.32, 0], ["Zn", "4j", 0, 0.1671, 0.5]], "relaxed_in": "r²SCAN", "starting_structure": "a calculated one from the Alexandria database"}, "ground_state": {"method": "r²SCAN", "program": "our DFT code", "energy_above_hull_meV_per_atom": 52, "magnetic_order": "none"}, "notes_on_the_results": {"notes": ["The remaining notes are on the crystal's structure and ground state.", "Learned potentials relaxed some other structures of this formula and put them higher, and DFT didn't calculate them, so one may still be lower."]}, "run_times": {"this_property": ["Our DFT code, r²SCAN single point with Bader charges (6 atoms, 972 k-points): 26 s on 4 vCPUs (AMD EPYC)."]}}